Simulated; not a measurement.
{"formula": "WRh3", "space_group": "P6_3/mmc", "property": "lattice thermal conductivity", "of": {"temperature_K": 300}, "method": {"name": "the phonons' Boltzmann equation with three-phonon, four-phonon and isotope scattering but none by electrons, and wave-like tunnelling between branches, on forces from r²SCAN", "program": "The DFT code, phono3py 4.13 and FourPhonon 1.3, with our own scripts for the force constants", "known_error": "In our test on six metals, against the lattice's part in published calculations that have the electrons' scattering, three came within 15% and three were about 2 to 4 times too high, and four carbides and nitrides that we checked for their high values were 4 to 9 times too high."}, "notes": ["The conductivity is a mean over directions, for the perfect lattice as it is at 0 K, whether or not that survives to this temperature.", "The force constants were fitted to the forces in 78 randomly displaced supercells, without the long-range forces of Born charges, which need a gap.", "In r²SCAN the crystal has no gap, or one of under 0.1 eV. Heat that electrons carry, which is most of a good metal's, is left out, and so is their scattering of phonons. In our test, InAs, InSb and black phosphorus, whose calculated gaps are under 0.1 eV, came within 13% of their measured conductivities. Cu, TiC and θ-TaN came within 15% of the lattice's part in published calculations that have that scattering, but W was 4 times as high. Al was about 2 to 3.5 times as high as published even without it.", "The strongest bonds set the cubic forces' share, which says little of a loosely held atom.", "The carriers' medians are weighted by the heat that each mode carries, and that of the free path needn't be the product of the other two. These medians follow whichever modes still carry the heat, so more scattering can raise them.", "Branches are counted from the lowest at each wavevector.", "The phonons' mesh has 1,573 wavevectors, and a listed mode's share of the heat is that of all its equivalent wavevectors together. The modes nearest Γ also stand for the longer waves that the mesh misses, so their shares, and those of the lowest frequencies, depend on the mesh.", "Tunnelling between branches is in the conductivity, and is left out of the shares of the heat and of the medians. Tunnelling isn't calculated again for any figure in grains, with one isotope or without four-phonon scattering.", "The grains' walls are taken to scatter every phonon.", "The heat capacity and the diffusivity too are the vibrations' alone.", "The supercells' electrons are smeared by 0.2 eV, which weakens any anomaly that comes from the Fermi surface.", "Wavevectors q are in the reciprocal axes of the conventional cell.", "The values leave out spin–orbit coupling."], "caution": "The crystal's structure or ground state is in some doubt; see the notes after the results.", "values": {"conductivity_W_per_m_K": 15, "conductivity_by_axis_W_per_m_K": {"a": 12, "b": 12, "c": 20}, "isotopically_pure_conductivity_W_per_m_K": 15, "conductivity_in_100_nm_grains_W_per_m_K": 11, "lattice_thermal_diffusivity_mm2_per_s": 5.3, "isochoric_heat_capacity_MJ_per_m3_K": 2.78, "heat_carriers": {"median_free_path_nm": 22, "median_speed_km_per_s": 2.3, "median_lifetime_ps": 12, "percent_of_heat_capacity_that_carries_half_the_heat": 6.1}, "frequency_below_which_heat_is_carried_cm-1": {"50%": 119, "90%": 195}, "percent_of_heat_by_frequency_cm-1": {"0 to 50": 13, "50 to 75": 14, "75 to 100": 14, "100 to 125": 12, "125 to 150": 16, "150 to 175": 12, "175 to 200": 11, "200 to 225": 7, "over 225": 1}, "percent_of_heat_by_branch": {"1": 14, "2": 15, "3": 18, "4": 3, "5": 3, "6": 3, "7 to 24": 44}, "modes_that_carry_the_most_heat": [{"branch": 3, "at": "q = (1/11, 0, 0)", "equivalent_wavevectors": 6, "frequency_cm-1": 37, "speed_km_per_s": 5.7, "lifetime_ps": 54, "percent_of_heat": 3.1}, {"branch": 3, "at": "q = (1/11, 0, 1/13)", "equivalent_wavevectors": 12, "frequency_cm-1": 51, "speed_km_per_s": 5.7, "lifetime_ps": 31, "percent_of_heat": 3.0}, {"branch": 3, "at": "q = (1/11, 1/11, 1/13)", "equivalent_wavevectors": 12, "frequency_cm-1": 71, "speed_km_per_s": 5.4, "lifetime_ps": 18, "percent_of_heat": 1.3}, {"branch": 3, "at": "q = (0, 0, 1/13)", "equivalent_wavevectors": 2, "frequency_cm-1": 37, "speed_km_per_s": 6.2, "lifetime_ps": 54, "percent_of_heat": 1.2}, {"branch": 2, "at": "q = (1/11, 0, 1/13)", "equivalent_wavevectors": 12, "frequency_cm-1": 27, "speed_km_per_s": 3.1, "lifetime_ps": 40, "percent_of_heat": 1.1}, {"branch": 3, "at": "q = (2/11, 1/11, 1/13)", "equivalent_wavevectors": 24, "frequency_cm-1": 99, "speed_km_per_s": 4.8, "lifetime_ps": 11, "percent_of_heat": 1.1}, {"branch": 3, "at": "q = (1/11, 0, 2/13)", "equivalent_wavevectors": 12, "frequency_cm-1": 79, "speed_km_per_s": 5.5, "lifetime_ps": 15, "percent_of_heat": 1.1}, {"branch": 3, "at": "q = (2/11, 0, 1/13)", "equivalent_wavevectors": 12, "frequency_cm-1": 80, "speed_km_per_s": 5.3, "lifetime_ps": 15, "percent_of_heat": 1.0}], "heat_capacity_weighted_anharmonic_linewidth_percent_of_frequency": 0.53, "cubic_forces_at_classical_thermal_displacements_percent_of_harmonic": 14, "four_phonon_percent_of_heat_carrying_phonons_scattering": 10, "tunnelling_percent_of_conductivity": 2}, "structure": {"cell": {"a": 5.467, "c": 4.34}, "sites": [["W", "2c", "1/3", "2/3", 0.25], ["Rh", "6h", 0.833, 0.666, 0.25]], "relaxed_in": "r²SCAN", "starting_structure": "a measured one from the Crystallography Open Database"}, "ground_state": {"method": "r²SCAN", "program": "dft", "energy_above_hull_meV_per_atom": 0, "magnetic_order": "none"}, "notes_on_the_results": {"notes": ["The conductivity would be 13% higher without four-phonon scattering, and 3% lower in the relaxation-time approximation.", "Our own correction for the longest sound waves, which phono3py's mesh samples poorly, gives 5% of the conductivity.", "A separate calculation of its harmonic spectrum, by frozen waves, found no imaginary mode at its own wavevectors.", "The remaining notes are on the crystal's structure and ground state.", "Learned potentials relaxed some other structures of this formula and put them higher, and DFT didn't calculate them, so one may still be lower."]}, "run_times": {"this_property": ["Drawing of randomly displaced supercells: 1 s on 4 vCPUs (AMD EPYC).", "r²SCAN single point, 82 runs: from 14 s (24 atoms, 54 k-points) to 2.3 min (40 atoms, 80 k-points) on 16 vCPUs, summing to 66 min.", "phono3py and FourPhonon, phonon Boltzmann transport with three-phonon scattering and randomly sampled four-phonon processes, after a fit of force constants to given forces (8 atoms, 1,573 three-phonon q-points): 3.3 min on 16 vCPUs (AMD EPYC).", "Together these used 19 vCPU-hours."]}}